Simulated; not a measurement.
{"material": "amorphous SiO₂/largely crystalline HfO₂ with an oxide layer of Li", "family": "dipole layers between amorphous silica and largely crystalline hafnia", "design": {"dopant": "Li", "codopant": null, "share": 50}, "added_cations_1e14_per_cm2": {"Li": 7.26}, "method": "Learned potentials made this structure. NEP89 quenched the two films, and PET-MAD relaxed them, and then, with every mass set to 25 u, melted the middle of the stack at 5000 K, held it at 3200 K for 4.5 ps, cooled it to 1400 K in 9 ps and then to 100 K, and relaxed it. r²SCAN at 500 eV (PAW, Γ point, dipole correction) then relaxed it for up to 12 steps, towards 0.12 eV/Å. Atoms tagged 0 stayed where the potentials put them, and those tagged 2 moved as one body. The undoped stacks' and crystalline oxides' values were calculated beforehand in the DFT code, with the same PAW files. A threshold shift is the vacuum step of a blank, which is the same stack with a layer of HfO₂, less this stack's.", "check_against_measurements": "This method missed its check: for six elements, differences between mean shifts were 0.32 V off, where 0.25 was allowed and predicting no change gives 0.44. That supports a large change's direction, and not its size. The other quantities are unchecked. No measured shift was compared for Li.", "limits": "There is no silicon channel, gate metal or fixed charge, and the layer was put at the interface by hand. The potentials have no explicit long-range electrostatics. PET-MAD's energies favour large dipoles more than r²SCAN's do, so it probably exaggerates differences between layers. The slab's free faces can set its gap. The melt's height is fixed by an assumed volume for each oxide, which the added thickness mostly repeats.", "note": "This is one small glass. Its step scatters from glass to glass by 0.6 to 1.2 V, depending on the layer, so only the mean of many is a prediction. A state's shares are as the DFT code divides it among the atoms, and another division would give other shares.", "zero_of_the_shifts": "The blank only adds HfO₂ to HfO₂, which should shift nothing, yet its vacuum step lies 0.26 ± 0.05 V from that of the stack with no layer, for an unknown cause. So the zero of these shifts is unsure by about that much, and those from the blank were mostly more negative than the measured ones.", "threshold_shift_of_all_cells_V": {"mean": -0.852, "standard_error": 0.079, "cells": 126, "mean_from_the_stack_with_no_layer": -0.586}, "r2SCAN": {"vacuum_step_hafnia_less_silica_eV": -0.263, "slab_gap_eV": 4.508, "highest_filled_state_shares": {"O": 0.95, "Si": 0.0, "Hf": 0.05, "Li": 0.0}, "lowest_empty_state_shares": {"O": 0.44, "Si": 0.01, "Hf": 0.53, "Li": 0.02}, "threshold_shift_V": -0.511, "largest_force_left_eV_per_angstrom": 0.097, "dopants": {"Li": {"effective_coordination_number": 3.08, "oxygen_bond_angstrom": 1.967, "share_of_its_oxygens_on_Si": 0.3, "share_of_its_oxygens_on_Hf": 0.83}}, "Si_O_Si_bridges": 44, "oxygens_on_one_Si": 8, "O_O_bonds": 0}, "structure_from_the_learned_potentials": {"cell_angstrom": [10.5, 10.5, 27.0], "elements": "O O O O O O Si O O O O Si O Si O O O O O O Si Si O O O Si O O Si Si O O Si O O O Si Si O O O Si O Si O Si O O O O O Si Si Si O O Si Si O Si O Si O Si O O O Si O O O Si O O O Hf O O O Hf Hf Hf O O O Hf Hf O O O O O O O O O O O Hf O O Hf O Hf O Hf O O Hf Hf O O Hf O O Hf Hf Hf O O O O O Hf Hf Hf O O O O O O Hf O O O Hf Hf O O Hf Hf O O Li Li Li Li O O Li O O Li Li Li", "tags": "100011010110110101000100011010111101001101001011100110001101101100100010121122221211212212122221111112212112212121122112222121111212211211122212111111111111", "positions_angstrom": [[2.498, 3.419, 11.315], [0.661, 9.747, 8.082], [6.392, 0.08, 5.817], [7.056, 6.276, 7.707], [9.114, 1.006, 11.821], [6.623, 4.255, 9.448], [3.548, 4.322, 8.329], [10.022, 9.261, 12.031], [1.014, 5.761, 5.459], [6.39, 7.613, 13.122], [0.442, 5.204, 14.93], [2.032, 4.522, 5.758], [8.804, 7.0, 12.422], [6.366, 9.251, 9.87], [0.21, 8.219, 5.964], [8.751, 2.142, 9.401], [8.786, 9.761, 6.807], [3.731, 5.159, 9.71], [6.623, 9.384, 8.231], [3.448, 2.837, 8.976], [7.683, 5.137, 8.638], [7.27, 7.091, 11.878], [4.848, 4.446, 7.36], [6.923, 8.059, 5.882], [3.56, 4.6, 5.106], [10.347, 6.098, 9.433], [5.119, 3.396, 11.298], [0.083, 6.417, 7.87], [1.644, 10.03, 9.379], [8.781, 2.547, 7.831], [6.724, 5.578, 11.651], [3.984, 5.49, 12.307], [3.677, 9.059, 11.224], [4.832, 8.724, 10.144], [0.452, 0.403, 5.704], [0.767, 0.484, 10.377], [10.4, 6.648, 6.26], [6.131, 1.59, 6.384], [0.825, 4.876, 9.846], [0.725, 7.44, 13.282], [1.228, 3.154, 5.309], [1.043, 4.126, 11.262], [7.602, 1.926, 6.944], [0.953, 1.858, 6.27], [0.137, 7.253, 10.524], [5.069, 4.354, 5.753], [8.784, 5.715, 9.681], [7.26, 8.012, 10.538], [7.672, 3.11, 11.624], [2.431, 1.623, 6.88], [10.278, 2.245, 7.324], [0.059, 0.248, 11.83], [8.947, 2.369, 10.979], [3.51, 1.493, 8.072], [5.62, 2.829, 5.433], [5.017, 1.381, 7.538], [1.319, 6.008, 13.843], [6.562, 4.116, 11.055], [8.871, 6.285, 5.774], [3.804, 4.4, 11.182], [2.245, 8.892, 10.386], [7.275, 6.494, 6.115], [10.307, 3.128, 11.402], [10.212, 7.68, 12.029], [2.263, 4.556, 7.37], [8.531, 4.134, 7.7], [6.613, 0.096, 10.681], [10.399, 9.663, 6.636], [6.222, 5.468, 5.36], [3.064, 0.186, 8.881], [3.666, 8.206, 12.586], [7.186, 9.444, 6.696], [1.854, 1.19, 16.242], [3.714, 10.319, 21.882], [7.427, 10.202, 14.283], [6.759, 5.707, 16.305], [8.951, 2.672, 19.88], [7.211, 7.879, 21.836], [7.216, 10.322, 21.884], [5.462, 3.92, 21.464], [4.616, 3.472, 15.409], [7.213, 1.261, 20.359], [7.374, 1.547, 18.103], [0.29, 3.752, 17.152], [3.712, 2.626, 21.831], [2.966, 0.889, 13.354], [3.717, 6.506, 20.358], [8.964, 0.142, 20.07], [8.464, 6.615, 15.649], [3.711, 5.069, 21.89], [3.637, 6.72, 18.209], [1.957, 2.666, 19.879], [0.217, 5.066, 21.894], [8.959, 7.92, 19.878], [5.466, 0.143, 20.067], [9.227, 1.616, 16.005], [2.721, 6.449, 14.514], [5.63, 4.216, 17.058], [0.143, 10.392, 16.672], [8.328, 4.429, 17.042], [1.007, 0.717, 13.046], [5.466, 9.171, 21.456], [5.46, 2.669, 19.876], [1.94, 2.589, 17.7], [7.212, 5.071, 21.894], [9.008, 2.657, 17.753], [3.061, 3.835, 16.616], [0.207, 2.624, 21.834], [8.961, 3.921, 21.468], [5.231, 8.006, 17.717], [5.465, 5.39, 20.074], [6.83, 6.753, 18.07], [7.214, 6.509, 20.364], [1.194, 8.781, 15.971], [5.629, 5.002, 14.548], [1.967, 9.168, 21.457], [0.218, 6.503, 20.361], [7.396, 0.39, 16.037], [3.5, 10.137, 14.726], [1.973, 7.915, 19.872], [7.206, 2.628, 21.837], [3.721, 7.877, 21.83], [8.965, 5.394, 20.082], [1.815, 8.027, 17.757], [3.713, 1.257, 20.356], [4.629, 6.717, 13.739], [0.468, 9.378, 18.314], [5.839, 9.797, 16.923], [0.164, 1.445, 18.249], [0.222, 7.874, 21.828], [8.788, 9.61, 16.697], [1.965, 5.388, 20.071], [8.964, 9.172, 21.462], [3.484, 9.209, 17.652], [0.336, 6.583, 18.065], [0.215, 10.315, 21.887], [9.923, 5.61, 16.586], [4.031, 0.297, 16.561], [3.682, 1.522, 18.185], [1.962, 0.14, 20.068], [0.213, 1.256, 20.361], [1.963, 3.92, 21.464], [3.798, 0.166, 11.694], [5.466, 7.918, 19.872], [0.226, 2.954, 15.271], [7.762, 8.266, 14.54], [7.502, 10.476, 12.426], [2.209, 8.51, 14.38], [5.47, 1.692, 15.887], [1.104, 5.12, 12.507], [9.142, 8.743, 18.297], [3.569, 2.623, 13.904], [5.332, 7.196, 15.842], [4.085, 4.976, 17.761], [5.715, 2.564, 18.02], [5.226, 1.261, 10.946]]}, "structure_after_r2SCAN": {"cell_angstrom": [10.5, 10.5, 27.0], "elements": "O O O O O O Si O O O O Si O Si O O O O O O Si Si O O O Si O O Si Si O O Si O O O Si Si O O O Si O Si O Si O O O O O Si Si Si O O Si Si O Si O Si O Si O O O Si O O O Si O O O Hf O O O Hf Hf Hf O O O Hf Hf O O O O O O O O O O O Hf O O Hf O Hf O Hf O O Hf Hf O O Hf O O Hf Hf Hf O O O O O Hf Hf Hf O O O O O O Hf O O O Hf Hf O O Hf Hf O O Li Li Li Li O O Li O O Li Li Li", "tags": "100011010110110101000100011010111101001101001011100110001101101100100010121122221211212212122221111112212112212121122112222121111212211211122212111111111111", "positions_angstrom": [[2.429, 3.496, 11.304], [0.661, 9.747, 8.082], [6.392, 0.08, 5.817], [7.056, 6.276, 7.707], [8.973, 1.07, 11.782], [6.592, 4.278, 9.435], [3.548, 4.322, 8.329], [9.801, 9.312, 11.858], [1.014, 5.761, 5.459], [6.266, 7.712, 13.107], [0.065, 5.539, 14.865], [2.032, 4.522, 5.758], [8.715, 6.999, 12.351], [6.297, 9.329, 9.86], [0.21, 8.219, 5.964], [8.706, 2.181, 9.402], [8.786, 9.761, 6.807], [3.694, 5.198, 9.677], [6.623, 9.384, 8.231], [3.448, 2.837, 8.976], [7.683, 5.137, 8.638], [7.164, 7.179, 11.889], [4.848, 4.446, 7.36], [6.923, 8.059, 5.882], [3.56, 4.6, 5.106], [10.316, 6.118, 9.424], [5.036, 3.507, 11.32], [0.083, 6.417, 7.87], [1.608, 10.081, 9.37], [8.781, 2.547, 7.831], [6.596, 5.687, 11.595], [3.827, 5.657, 12.247], [3.601, 9.202, 11.205], [4.763, 8.806, 10.15], [0.452, 0.403, 5.704], [0.675, 0.546, 10.31], [10.4, 6.648, 6.26], [6.131, 1.59, 6.384], [0.785, 4.906, 9.854], [0.638, 7.583, 13.146], [1.228, 3.154, 5.309], [0.964, 4.18, 11.285], [7.602, 1.926, 6.944], [0.953, 1.858, 6.27], [0.083, 7.315, 10.459], [5.069, 4.354, 5.753], [8.76, 5.724, 9.684], [7.192, 8.125, 10.563], [7.608, 3.226, 11.626], [2.431, 1.623, 6.88], [10.278, 2.245, 7.324], [-0.104, 0.28, 11.725], [8.86, 2.452, 10.976], [3.51, 1.493, 8.072], [5.62, 2.829, 5.433], [5.017, 1.381, 7.538], [1.108, 6.147, 13.812], [6.481, 4.21, 11.044], [8.871, 6.285, 5.774], [3.718, 4.511, 11.183], [2.172, 8.958, 10.393], [7.275, 6.494, 6.115], [10.243, 3.159, 11.402], [10.076, 7.748, 11.933], [2.263, 4.556, 7.37], [8.531, 4.134, 7.7], [6.495, 0.226, 10.591], [10.399, 9.663, 6.636], [6.222, 5.468, 5.36], [3.064, 0.186, 8.881], [3.544, 8.402, 12.589], [7.186, 9.444, 6.696], [1.304, 1.418, 16.16], [3.132, 10.612, 21.78], [6.84, 10.52, 14.174], [6.315, 5.949, 16.299], [8.368, 2.965, 19.779], [6.628, 8.172, 21.735], [6.634, 10.614, 21.783], [4.879, 4.213, 21.363], [4.14, 3.77, 15.37], [6.631, 1.554, 20.258], [6.819, 1.814, 17.998], [-0.243, 3.966, 16.999], [3.13, 2.919, 21.73], [2.744, 1.091, 13.211], [3.134, 6.799, 20.257], [8.381, 0.435, 19.969], [8.003, 6.872, 15.607], [3.129, 5.362, 21.788], [3.074, 6.992, 18.087], [1.374, 2.959, 19.778], [-0.366, 5.359, 21.792], [8.376, 8.213, 19.777], [4.883, 0.436, 19.966], [8.667, 1.87, 15.895], [2.522, 6.505, 14.486], [5.1, 4.51, 17.041], [-0.408, 10.618, 16.554], [7.84, 4.692, 16.98], [0.821, 0.704, 12.964], [4.884, 9.464, 21.355], [4.877, 2.962, 19.775], [1.384, 2.831, 17.598], [6.629, 5.364, 21.792], [8.461, 2.901, 17.665], [2.545, 4.064, 16.55], [-0.376, 2.917, 21.733], [8.378, 4.214, 21.367], [4.687, 8.269, 17.623], [4.883, 5.683, 19.973], [6.31, 7.057, 18.021], [6.631, 6.802, 20.263], [0.686, 9.022, 15.856], [5.335, 5.187, 14.526], [1.385, 9.461, 21.355], [-0.365, 6.796, 20.26], [6.834, 0.682, 15.941], [3.097, 10.382, 14.647], [1.39, 8.208, 19.771], [6.624, 2.92, 21.735], [3.138, 8.169, 21.728], [8.383, 5.686, 19.98], [1.275, 8.289, 17.664], [3.131, 1.55, 20.255], [4.415, 6.92, 13.711], [-0.116, 9.621, 18.186], [5.298, 10.065, 16.857], [-0.403, 1.691, 18.149], [-0.36, 8.167, 21.727], [8.226, 9.832, 16.509], [1.383, 5.681, 19.97], [8.382, 9.465, 21.36], [2.94, 9.478, 17.562], [-0.196, 6.835, 17.97], [-0.368, 10.608, 21.786], [9.465, 5.848, 16.478], [3.498, 0.571, 16.507], [3.126, 1.79, 18.104], [1.379, 0.433, 19.966], [-0.37, 1.549, 20.26], [1.38, 4.212, 21.363], [3.694, 0.319, 11.621], [4.884, 8.211, 19.771], [-0.345, 3.079, 15.199], [7.328, 8.575, 14.675], [7.245, 10.654, 12.373], [1.834, 8.802, 14.329], [4.951, 1.982, 15.863], [0.95, 5.161, 12.535], [8.538, 8.951, 18.133], [3.175, 2.837, 13.861], [4.92, 7.47, 15.744], [3.528, 5.222, 17.711], [5.15, 2.819, 17.933], [5.107, 1.398, 10.864]]}, "run_times": ["melt and quench of 2 cells with the learned potential PET-MAD, 64 runs (156 atoms): 1,979 to 5,468 s each on 4 vCPUs (AMD EPYC, Intel Xeon).", "r²SCAN relaxation, 126 runs (156 atoms): 79 to 797 s each on 16 vCPUs (AMD EPYC, Intel Xeon).", "HSE06 single point, 4 runs (156 atoms): 360 to 636 s each on 16 vCPUs (AMD EPYC, Intel Xeon)."]}